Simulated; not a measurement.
{"formula": "Ca2Ag5Zn12", "space_group": "R-3m", "property": "relaxed structure and formation energy", "method": {"name": "r²SCAN", "program": "dft", "known_error": "On alloys and other crystals with few anions or none in our tests, it missed measured formation enthalpies by 0.05 eV per atom and volumes by 1.5% on average. Its competing phases and elements may have used any of our builds. Put on one zero, their energies agreed within 0.13 meV per atom in nine of ten, but about one magnetic run in fifty ended in another state."}, "notes": ["A learned potential took the relaxation's first steps, and DFT finished it. No distortion of lower symmetry was looked for, except any that an order of spins or orbitals brings, so the crystal may be unstable against one.", "The hull is built from a list of measured and predicted phases of these elements, in the same method. Most of those were relaxed by a learned potential and then loosely by DFT, which in a few left the potential's cell as it was.", "In our tests the cohesive energies of 22 transition metals missed by 0.4 eV per atom on average, and a compound carries its elements' errors in proportion.", "The states at the Fermi level are averaged over about 0.1 eV.", "A label such as Ag1 counts that element's sites, in the structure's order.", "The formation energy is relative to fcc Ca, fcc Ag and hcp Zn.", "Our list of phases has no other structure of this formula, so none was compared."], "structure": {"cell": {"a": 9.185, "c": 13.248}, "sites": [["Ca", "6c", 0, 0, 0.3404], ["Ag", "6c", 0, 0, 0.1025], ["Ag", "9d", 0.5, 0, 0.5], ["Zn", "18f", 0.2999, 0, 0], ["Zn", "18h", 0.1612, 0.8388, 0.4881]], "relaxed_in": "r²SCAN", "before_relaxation": {"source": "a calculated one from the Alexandria database", "space_group": "R-3m", "cell": {"a": 9.334, "c": 13.367}, "sites": [["Ca", "6c", 0, 0, 0.3415], ["Ag", "6c", 0, 0, 0.1042], ["Ag", "9d", 0.5, 0, 0.5], ["Zn", "18f", 0.2996, 0, 0], ["Zn", "18h", 0.1609, 0.8391, 0.4866]]}}, "values": {"formation_energy_eV_per_atom": -0.165, "energy_above_hull_meV_per_atom": 36, "cohesive_energy_eV_per_atom": 2.07, "band_gap_eV": 0.0, "states_at_fermi_level_per_eV_per_atom": 0.31, "unenhanced_sommerfeld_coefficient_mJ_per_K2_per_mol_of_atoms": 0.73, "density_g_per_cm3": 7.23, "volume_Å3_per_atom": 16.98, "magnetic_order": "none", "dimensions_of_bonding": 3, "is_polar": false, "nearest_neighbours_Å": {"Zn–Zn": 2.58, "Ag–Zn": 2.62, "Ag–Ag": 2.72, "Ca–Ag": 3.15}, "neighbours": {"Ca": "4 Ag (1 at 3.15 and 3 at 3.51 Å) and 15 Zn (9 at 3.23, 3 at 3.43 and 3 at 3.48 Å)", "Ag1": "4 Ag (1 at 2.72 and 3 at 2.78 Å), 9 Zn (3 at 2.92 and 6 at 3.07 Å) and 1 Ca at 3.15 Å", "Ag2": "8 Zn (4 at 2.62 and 4 at 2.70 Å), 2 Ag at 2.78 Å and 2 Ca at 3.51 Å [icosahedron]", "Zn1": "4 Ag (2 at 2.62 and 2 at 3.07 Å), 6 Zn (4 at 2.75 and 2 at 2.76 Å) and 2 Ca at 3.23 Å", "Zn2": "6 Zn (2 at 2.58, 2 at 2.75 and 2 at 2.76 Å), 3 Ag (2 at 2.70 and 1 at 2.92 Å) and 3 Ca (1 at 3.23, 1 at 3.43 and 1 at 3.48 Å) [distorted icosahedron]"}, "lowest_mixture_of_other_formulas": [{"formula": "CaAgZn5", "space_group": "Pnma", "share_of_atoms": 0.438, "formation_energy_eV_per_atom": -0.245, "structure_is_by_analogy": true}, {"formula": "CaAg6Zn6", "space_group": "Immm", "share_of_atoms": 0.435, "formation_energy_eV_per_atom": -0.157, "structure_is_from": "OQMD"}, {"formula": "Ca4Zn51", "space_group": "R-3", "share_of_atoms": 0.127, "formation_energy_eV_per_atom": -0.196, "structure_is_from": "the Materials Project"}], "energy_above_that_mixture_meV_per_atom": 36}, "notes_on_the_results": {"notes": ["No lower state came from starting with parallel spins."]}, "run_times": {"relaxation_and_ground_state": ["The learned potential PET-MAD, first guess at the structure, which DFT may not use (19 atoms): 15 s on 4 vCPUs (AMD EPYC).", "r²SCAN single point, 2 runs (19 atoms): 18 s (108 k-points, light settings) and 21 s (32 k-points, spin-polarised) on 4 vCPUs (Intel Xeon).", "r²SCAN single point, 3 runs (19 atoms): from 7 s to 15 s (both of those: 108 k-points, spin-polarised, light settings) on 16 vCPUs (Intel Xeon), summing to 31 s.", "r²SCAN relaxation (19 atoms, 112 k-points, 4 steps): 16 s on 16 vCPUs (Intel Xeon).", "r²SCAN single point with band energies (19 atoms, 175 k-points, bands at 100 k-points): 23 s on 16 vCPUs (Intel Xeon).", "Together these used 22 vCPU-minutes."]}}